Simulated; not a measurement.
{"formula": "Ca2ScPd5Zn2", "space_group": "P4/mbm", "property": "orbital make-up of the electronic states", "method": {"name": "r²SCAN, with Löwdin's projections of the states", "program": "our DFT code", "known_error": "In our tests on 61 crystals, our DFT code and VASP agreed within 0.05 eV on a centre and 1 point on a share nine times in ten, but another choice of orbitals often changes a share by 10 to 60% of itself, and typically moves a centre by 0.1 eV, or by 0.3 for an early metal's d and 0.7 for a metal's p."}, "notes": ["Our DFT code projects the states on free atoms' orbitals, made orthogonal by Löwdin's method, and our own script averages over energy, so counts and shares are approximate.", "A shell's centre is the mean energy of the middle 80% of its filled states, over all its element's atoms, and its marks are the means around their 10% and 90% points. Its count includes its share of the bonds, so a formally empty shell has one too.", "In our tests against measurement (in arXiv:1505.05245 and arXiv:2007.11150), r²SCAN put the d states of Zn and Cd 1.6 to 3.2 eV too high.", "Energies are from the Fermi level, and states are counted down to −12 eV, or −17 for Sc 3d and Zn 3d. A shell may have gaps between its marks, so its centre is a mean and needn't be a level. Weight in a distant band can pull a mark far out, and the centre too.", "Densities of states are of both spins, and are converged to about 5%, except beside narrow peaks and in dips. Those at the Fermi level are averaged over about 0.1 eV, so beside a steep edge they take in its tail.", "The empty d shell of Ca is projected on for the shares, and not for the counts.", "The d shells of Ca and Sc are wide enough to take in part of the neighbours' states, so their weight in the filled states and at the Fermi level can be too high."], "caution": "Some of these results are doubtful; see the notes after them.", "structure": {"cell": {"a": 9.928, "c": 3.648}, "sites": [["Ca", "4g", 0.1742, 0.6742, 0], ["Sc", "2a", 0, 0, 0], ["Pd", "2c", 0, 0.5, 0.5], ["Pd", "8j", 0.0669, 0.2051, 0.5], ["Zn", "4g", 0.3768, 0.8768, 0]], "relaxed_in": "r²SCAN", "starting_structure": "a calculated one from the Alexandria database"}, "values": {"filled_shells": {"Sc 3d": {"electrons_per_atom": 1.7, "centre_eV": -2.14, "lower_mark_eV": -4.1, "upper_mark_eV": -0.2}, "Pd 4d": {"electrons_per_atom": 9.5, "centre_eV": -3.08, "lower_mark_eV": -4.3, "upper_mark_eV": -2.0}, "Zn 3d": {"electrons_per_atom": 10.0, "centre_eV": -7.51, "lower_mark_eV": -7.7, "upper_mark_eV": -7.0}}, "states_at_the_fermi_level_per_eV_per_atom": 0.36, "mean_states_per_eV_per_atom_in_ranges_from_the_fermi_level": {"−1.5 to 0 eV": 0.35, "−0.3 to 0 eV": 0.44, "0 to 0.3 eV": 0.36, "0 to 1.5 eV": 0.47}, "shares_at_the_fermi_level_percent": {"Pd 4d": 19, "Sc 3d": 18, "Ca 3d": 18, "the rest": 44}, "states_at_the_fermi_level_per_eV_per_atom_of_its_element": {"Ca 3d": 0.32, "Sc 3d": 0.65, "Pd 4d": 0.14, "Zn 3d": 0.006}}, "ground_state": {"method": "r²SCAN", "program": "our DFT code", "energy_above_hull_meV_per_atom": 64, "magnetic_order": "none"}, "notes_on_the_results": {"notes": ["Within 1.5 eV of the Fermi level the density of states, per eV and atom and averaged over about 0.1 eV, is highest (0.56) at +0.55 eV. Within 1.5 eV of the Fermi level it is lowest (0.27) at −0.90 eV.", "The rest of the states lies in shells that aren't named, such as most elements' outer s, or in no orbital, as between the atoms. At the Fermi level it is so large that the named shells are a poor description. Most metals' empty p shells aren't projected on, so their neighbours' counts and shares take in part of that weight."]}, "run_times": {"this_property": ["Our DFT code, r²SCAN single point with density of states, 2 runs (20 atoms, 160 k-points, 882-point k-mesh for the density of states): 1.8 min each on 16 vCPUs (Intel Xeon).", "Of these, the runs added for the analysis of the shells (methods run: r²SCAN) used 29 vCPU-minutes.", "Of these, the runs added for the analysis of the Fermi level (methods run: r²SCAN) used 29 vCPU-minutes.", "A calculation may also rest on runs that weren't added for it."]}}